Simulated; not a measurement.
{"formula": "CaZnOS", "space_group": "P6_3mc", "property": "point defect", "of": {"defect": "F on S's site"}, "method": {"name": "r²SCAN supercell at one k-point, searched from several starting structures in PBEsol, corrected for its size, and set against HSE06's band edges", "program": "VASP 6.6.1, with our DFT code for the band edges and the permittivity, and pydefect 0.10.1 for the correction"}, "notes": ["The remaining notes are on the crystal's structure and ground state.", "The gap in r²SCAN is typically 20 to 30% too narrow, by our tests."], "caution": "Some of these results are doubtful; see the notes after them.", "structure": {"cell": {"a": 3.75, "c": 11.333}, "sites": [["Ca", "2b", "1/3", "2/3", 0], ["Zn", "2a", 0, 0, 0.229], ["O", "2a", 0, 0, 0.0616], ["S", "2b", "1/3", "2/3", 0.3107]], "relaxed_in": "r²SCAN", "starting_structure": "a calculated one from the Materials Project"}, "values": {"host_band_gap_eV": 4.04, "stable_charges": [1, -1], "further_charges_may_be_stable": true, "transition_levels": [{"charges": "+1/-1", "above_valence_band_eV": 2.5, "below_conduction_band_eV": 1.55}], "formation_energy_with_fermi_level_at_valence_band_top_eV": {"+1": -0.43, "0": 2.5, "-1": 4.56}, "formation_energy_with_fermi_level_in_mid_gap_eV": 1.59, "growth_for_these_energies": {"favours_the_defect": "most", "chemical_potentials_from_elements_at_0_K_eV": {"F": -4.79, "S": -1.96}, "in_equilibrium_with": ["the phases into which the crystal would decompose, in its place", "elemental Zn", "solid CaO from the Materials Project", "solid ZnS from the Materials Project", "solid CaF₂ from the Materials Project", "solid ZnO from the Materials Project"]}, "capture_of_a_carrier": {"charge_before": -1, "captures": "hole", "zero_phonon_line_eV": 2.06, "relaxation_energy_eV": 1.25, "mean_phonon_energy_meV": 29, "huang_rhys_factor": 43.1, "classical_barrier_to_nonradiative_capture_eV": 0.13, "emission_peak_if_radiative_eV": 0.81, "emission_width_at_300_K_eV": 0.63}}, "ground_state": {"method": "r²SCAN", "program": "our DFT code", "energy_above_hull_meV_per_atom": 5, "magnetic_order": "none"}, "notes_on_the_results": {"notes": ["Charges from +1 to −3 were calculated, in a supercell of 56 atoms whose images lie 9.9 Å apart. There, at one mean-value k-point, away from Γ, VASP relaxed 21 defect structures with PBEsol, and then, with r²SCAN, the best at each charge that the defect held. A relaxation stops, often at its first step in the second functional, once it is predicted to gain under 4 meV more in the first or 8 meV in the second, and that gain is counted. One that runs out of steps may have up to 50 meV left. The size correction (after Kumagai and Oba) uses a static permittivity of 10.3.", "Aligned by the mean electrostatic potential, HSE06's valence-band top lies 0.49 eV below r²SCAN's, and its conduction-band bottom 0.15 eV above r²SCAN's, whose gap is 3.40 eV with the supercell's settings. Unless it is said below, a deep level stays put while those edges move, so its depth changes by that edge's shift.", "The level (+1/−1) takes more than one electron at once (negative U), and there the charge 0 lies 0.43 eV higher.", "At a charge of +1, it has 2 Zn at 2.19 Å and 1 Ca at 2.53 Å, where S had 3 Zn at 2.35 Å and 3 Ca at 3.05 Å (of which 2 Ca are now 3.30 to 3.32 Å away and 1 Zn is now 3.29 Å away), and lies 0.5 Å off the site. At a charge of −1, it has 3 Ca at 2.28 Å and 3 O at 2.78 Å, where S had 3 Zn at 2.35 Å and 3 Ca at 3.05 Å (of which 3 Zn are now 2.87 Å away), and lies 1.3 Å off the site. At a charge of −2, with one unpaired electron and 56% of the atoms' spin on three Zn, it has 3 Ca at 2.24 Å, where S had 3 Zn at 2.35 Å and 3 Ca at 3.05 Å (of which 3 Zn are now 2.84 to 2.96 Å away), and lies 1.4 Å off the site, and 2 Zn atoms have moved 0.6 to 0.8 Å towards the defect's site.", "These energies put the crystal 5 meV per atom above its competing phases of other formulas, which is within the functional's error, so it is taken as level with them, which narrows the chemical potentials' range or fixes them.", "At a charge of −1 the defect can capture a hole from the valence-band top, which frees 2.06 eV. The atoms then move, by 7.4 amu^½ Å in mass-weighted distance, and give 1.25 eV to phonons, so the emission peaks at 0.81 eV. Of that relaxation, 0.23 eV is the correction for the cell's size, mostly for the ions' polarisation beyond it. The motion and its forces are only those within the cell. By the forces that set off that motion, the phonons' mean energy is 29 meV, and so the Huang–Rhys factor is 43. That makes the band 0.45 eV wide at half its height in the cold, and 0.63 eV at 300 K. The two states' parabolas cross 0.13 eV up, which is the classical barrier to capture without light. Any error in HSE06's gap passes into these energies. This capture is at the level (0/−1), 2.06 eV above the valence-band top and 1.98 eV below the conduction-band bottom. That isn't among the levels above, since the state at a charge of 0 misses being stable by 0.43 eV where it comes nearest. In that state, with one unpaired electron and 78% of the atoms' spin on three Zn, three O and one F, it has 3 Ca at 2.37 Å and 2 Zn at 2.88 Å, where S had 3 Zn at 2.35 Å and 3 Ca at 3.05 Å (of which 1 Zn is now 2.89 Å away), and lies 1.0 Å off the site. Stiff modes rule the phonons' mean energy, so the Huang–Rhys factor is a lower bound. In our tests in GaN, this method's emission peaks were 0.15 to 0.9 eV too low.", "At a charge of −2 the last electron lies on the host, is repelled by the defect, and is bound by less than the conduction-band bottom moves from r²SCAN to HSE06, so that charge isn't counted. Whether a charge more negative than −1 is stable isn't known, since that turns on an energy that this method can't give.", "These numbers aren't settled, and are only for information. With the Fermi level at the valence-band top, the formation energy came out at 8.56 eV at a charge of −2 and 12.96 eV at −3. Counted from the valence-band top, the runs put the level (−1/−2) at 4.01 eV.", "F₂ and O₂ are taken as no richer than at 1000 K and 1 bar, and all else is at 0 K. With the Fermi level less than 0.43 eV above the valence-band top its energy is below zero, so it would form until it had pushed the Fermi level back.", "Only the nearest neighbours are listed, so longer bonds may be left out. HSE06 often makes so wide a gap too narrow, by a few tenths of an eV or, in the widest, by over 2 eV, so levels may lie further from one edge or both than is given, and one just inside the true gap may be missed. The edges' error also passes into the formation energies of charged states, and of those with a shallow or localised carrier."], "on_the_method": {"known_error": "Twenty donors' levels were 0.15 eV from measured ones on average, but the seven deeper than 0.1 eV were 0.4 off and the worst 1.4; formation energies were 0.5 eV off for Schottky and Frenkel pairs, nearly all in halides, and a like calculation of neutral oxygen vacancies was 0.8 eV off."}}, "run_times": {"this_property": ["Our DFT code, r²SCAN single point (8 atoms, 72 k-points): 8 s on 4 vCPUs (Intel Xeon Platinum 8223CL).", "Our DFT code, HSE06 single point (8 atoms, 50 k-points): 16 s on 16 vCPUs (Intel Xeon).", "Our DFT code, r²SCAN single point with band energies (8 atoms, 192 k-points, bands at 4 k-points): 11 s on 4 vCPUs (Intel Xeon).", "Our DFT code, r²SCAN DFPT Γ-point phonons, permittivity and Born charges with their ground state (8 atoms, 72 k-points, further k-points of its own for the field's response): 42 s on 4 vCPUs (AMD EPYC).", "pydefect, finite-size charge corrections, 22 runs: 2 to 3 s each on 4 vCPUs (AMD EPYC), summing to 59 s.", "Its runs, timed or not, include those on the perfect crystal, and any on an element, but not those behind its hull of competing phases."]}}